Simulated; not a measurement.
{"formula": "Ni2Al3", "space_group": "P-3m1", "property": "surface energy and work function", "of": {"face": "(0 1 -1 1)", "termination": "Al, with Ni at 0.36 Å beneath it as cut"}, "method": {"name": "r²SCAN on a slab", "program": "dft", "known_error": "In our r²SCAN tests, work functions were 0.2 eV too low on average and up to 0.7 (37 faces of 16 crystals), and five elements' mean surface energies within 21% of measurement; compounds' are untested."}, "notes": ["The slab has no spin, so any moment that Ni would take up at the face is left out.", "The surface stress is rough: in our test on one face of a metal, it went from 0.8 to 1.9 N/m with the mesh and the thickness.", "The cut breaks 25.1 Ni–Al (2.42 to 2.52 Å), 20.9 Al–Al (2.73 to 2.88 Å) and 8.4 Ni–Ni (2.72 Å) bonds per nm², for the two new faces together.", "The slab is bare and stoichiometric. A learned potential (PET-OMat) chose its cut and starting positions, from which r²SCAN relaxed it. A reconstruction may have been missed, and no other thickness was tried."], "structure": {"cell": {"a": 4.007, "c": 4.861}, "sites": [["Ni", "2d", "1/3", "2/3", 0.1463], ["Al", "1a", 0, 0, 0], ["Al", "2d", "1/3", "2/3", 0.6483]], "relaxed_in": "r²SCAN", "starting_structure": "a calculated one from the Materials Project", "slab": {"atoms": 30, "thickness_A": 16.9, "surface_cell": {"a": 4.01, "b": 6.3, "gamma": 108.5}}}, "values": {"surface_energy_J_per_m2": 1.84, "work_function_eV": 4.42, "tensile_surface_stress_averaged_over_directions_N_per_m": 1.0, "outer_atoms_move_out_from_slab_middle_A": {"Al": -0.26}}, "ground_state": {"method": "r²SCAN", "program": "dft", "energy_above_hull_meV_per_atom": 0, "magnetic_order": "none"}, "run_times": {"this_property": ["The learned potential PET-OMat, first guess at the structure, which DFT may not use (5 atoms): 8 s on 4 vCPUs (AMD EPYC).", "The learned potential PET-OMat, screening and relaxations of candidate slabs, 3 runs (at most 112 atoms): from 22 s (1 face) to 3.9 min (13 faces) on 16 vCPUs, summing to 5.0 min.", "r²SCAN relaxation in a fixed cell, 4 runs (cell with vacuum, 4 steps): from 21 s (15 atoms, 81 k-points) to 2.6 min (25 atoms, 72 k-points) on 16 vCPUs (AMD EPYC), summing to 7.8 min.", "r²SCAN single point, 4 runs: from 10 s (5 atoms, 14×14×14 k-mesh) to 1.9 min (5 atoms, 4,508 k-points) on 4 vCPUs (Intel Xeon), summing to 3.7 min.", "r²SCAN single point, 4 runs: from 73 s (10 atoms, 1,596 k-points) to 2.4 min (50 atoms, 84 k-points, cell with vacuum) on 16 vCPUs (AMD EPYC), summing to 6.8 min.", "Together these used 5.5 vCPU-hours.", "These runs were for 4 cuts of its faces together."]}}